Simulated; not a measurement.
{"property": "hyperfine couplings of a paramagnetic defect, as ESR and ENDOR would see them", "host": "4H-SiC", "formula": "SiC", "defect": "an interstitial Fe", "symbol": "Fe_i", "charge": -1, "spin_S": "1/2", "method": "Every coupling is calculated by DFT, and not measured, in the plane-wave PAW program VASP 6.6.1 (a patched build), with the tensors as in Szász, Hornos, Marsman and Gali (Phys. Rev. B 88, 075202). Each is under its method's name: the screened hybrid HSE06; DD-PBE0, an unscreened hybrid with a share of 1/ε∞ = 0.151 of exact exchange (with ε∞ from r²SCAN in our DFT code); the meta-GGA r²SCAN; or the GGA PBEsol. With less exact exchange a trapped carrier tends to spread further. The cell has 160 sites, on r²SCAN's lattice from our DFT code, with the Γ point alone, a cutoff of 400 eV and the PAW files C, Fe_pv and Si_GW. The starting structure and the spin came from an earlier search over sites, shapes and spins, in r²SCAN and HSE06 in our DFT code. HSE06 relaxed it at that spin, aiming at forces under 0.05 eV/Å. Each method was then made self-consistent at that one structure and spin, from HSE06's orbitals. To show the one k-point's error, which is probably smaller in the hybrids, PBEsol was also run on a 2×2×2 Monkhorst–Pack mesh. The contact term includes VASP's perturbative term for the core's polarisation at C and Fe, which VASP finds with a GGA's potential in every method. It leaves out the frozen core's polarisation at Si. The calculation is scalar-relativistic, with no spin–orbit coupling, and so has no g shift and no orbital term. It has no vibrations either. Nuclear spins, moments and abundances are from EasySpin's table, after Stone (IAEA INDC(NDS)-0658 and 0650).", "lab_check": "For transition-metal guests' own nuclei, the method missed its check against 28 measured couplings: HSE06's median error in a coupling's size was 39%, with 8 within 30%. DD-PBE0's was 39%, r²SCAN's 51% and PBEsol's 48%. Even the 16 d³ and d⁵ ions of V to Fe, which have little orbital moment, were all too small in size in HSE06, by 30 to 57%. The 5 d⁷ and d⁸ ions of Co, Ni and Cu, whose orbital term is left out, were all too large, by 15 to 216%. For nuclei other than transition-metal guests' own, the method passed its check against 73 measured couplings of 45 centres: HSE06's median error in a coupling's size was 7%, with 65 within 30%. DD-PBE0's was 7%, r²SCAN's 10% and PBEsol's 19%. HSE06's median error in 16 measured quadrupole couplings' sizes was 8%, and 58 of 71 centres had the point group of their source's model. Signs weren't checked, and many of the measured values were read from abstracts or from others' tables. Another 8 measured centres have no finished calculation.", "known_error": "In tests in HSE06 on a few centres, the largest coupling of the atom with the most spin changed by up to 7% in a cell twice as large (5 centres, in SiC, AlN, Si₃N₄ and HfO₂), by up to 3% with a higher cutoff and finer grids (9 centres), and by under 1% when relaxed further (10). In the first two of those tests, weaker couplings changed by up to 11% and 6%. All of those were at the Γ point. For five more centres in smaller cells of InGaZnO₄, In₂O₃ and ZnO, three of them at a mean-value point, the higher cutoff and finer grids changed none by over 4%. In narrower gaps the spin reaches further, and the errors are larger: for Se⁺ in Si, in PBEsol, 512 sites on a mesh changed the nearest Si's coupling by about 20%, and a weaker one by over a factor of two. Each PAW file was tested on a few small radicals or free ions, against all-electron X2C in PySCF in the same functional, with the coupling's operator by our own code. Each isotope below has VASP's error in a for the worst test with s-like spin, and for the worst with pure p or d spin, whose a comes from polarisation alone, where there was such a test. Those errors are percentages of the all-electron HSE06 value, and a positive one lies on the side away from zero. With p or d spin, much of r²SCAN's and PBEsol's difference from HSE06 in a is this error in the core's treatment, so b and the atoms' spins compare the functionals more fairly. The field gradients weren't tested in that way. Quadrupole couplings of B, Zn, Ga, Ge and In may be somewhat off. Searching 47 defects again, with three times the random moves, found a state that was over 0.1 eV lower at 5 of their 154 stable charges (3%), all in oxides.", "definitions": "Couplings are for H = S·A·I, with the state's whole spin S, and include the sign of the isotope's magnetic moment. The isotropic part a is the contact term. The axial part b is half of the dipolar principal value of largest size, so an axial tensor has a + 2b along its axis and a − b across it. At g = 2, 28.0 MHz splits a line by 1 mT. Vzz is the electric field gradient's principal value of largest size, and η is |Vxx − Vyy|/|Vzz|. In the methods other than HSE06, b and Vzz are from the principal values whose axes lie nearest to HSE06's. An atom's spin is the net spin, in electrons, of all the space that is nearer to it than to any other atom, so a vacancy's is shared among its neighbours. The parts by angular momentum are those within its PAW sphere, which misses much of a diffuse orbital and can take in some of a neighbour's. Places are in Å from the defect's middle. They and the axes are in the Cartesian frame of the primitive cell below. A small v is a vacancy.", "notes": ["Spin lies in the d shell of Fe. Except in high-spin d⁵ and octahedral d³, the missing orbital term can change its couplings by up to a factor of three, or even their sign."], "structure_in_HSE06": {"in_words": "One Fe lies between the sites, with 4 C at 1.98 to 2.02 Å and 6 Si at 2.19 to 2.27 Å.", "atoms_as_element_x_y_z_spin": ["Fe 0.00 0.00 0.00 1.02", "C -1.60 -0.99 0.61 0.05", "C 1.64 -0.97 0.63 0.02", "C 0.01 -0.05 -2.01 0.03", "C 0.02 1.91 0.65 -0.01", "Si -1.54 0.93 1.26 -0.01", "Si 1.57 0.91 1.26 0.00", "Si 0.02 1.81 -1.28 -0.01", "Si 0.02 -1.84 1.29 -0.01", "Si -1.59 -0.92 -1.33 -0.01", "Si 1.61 -0.91 -1.32 -0.01"]}, "spin_on_all_atoms_by_element": {"HSE06": {"C": 0.07, "Fe": 1.02, "Si": -0.09}, "DD-PBE0": {"C": 0.13, "Fe": 0.88, "Si": -0.01}, "r²SCAN": {"C": 0.16, "Fe": 0.85, "Si": -0.01}, "PBEsol": {"C": 0.25, "Fe": 0.67, "Si": 0.08}, "PBEsol on the mesh": {"C": 0.23, "Fe": 0.69, "Si": 0.08}}, "isotopes": {"⁵⁷Fe": {"I": "1/2", "γ/2π_MHz/T": 1.379, "natural_abundance_percent": 2.119, "tests_on_radicals": {"with pure d spin": {"all_electron_a_in_HSE06_MHz": -40.0, "VASP's_error_percent": {"HSE06": -3, "r²SCAN": 23, "PBEsol": 2}}}}, "²⁹Si": {"I": "1/2", "γ/2π_MHz/T": -8.465, "natural_abundance_percent": 4.6832, "tests_on_radicals": {"with s-like spin": {"all_electron_a_in_HSE06_MHz": -416, "VASP's_error_percent": {"HSE06": 1, "r²SCAN": -5, "PBEsol": 2}}, "with pure p spin": {"all_electron_a_in_HSE06_MHz": -145, "VASP's_error_percent": {"HSE06": 3, "r²SCAN": -15, "PBEsol": 8}}, "VASP's_error_in_b_in_HSE06_percent": -1}}, "¹³C": {"I": "1/2", "γ/2π_MHz/T": 10.708, "natural_abundance_percent": 1.07, "tests_on_radicals": {"with s-like spin": {"all_electron_a_in_HSE06_MHz": 288, "VASP's_error_percent": {"HSE06": 1, "r²SCAN": 9, "PBEsol": 5}}, "with pure p spin": {"all_electron_a_in_HSE06_MHz": 83.2, "VASP's_error_percent": {"HSE06": 5, "r²SCAN": 40, "PBEsol": 19}}, "VASP's_error_in_b_in_HSE06_percent": 3}}}, "about_the_shells": "No symmetry was imposed on the runs. The approximate point group has those of the crystal's operations that keep the nearby atoms within 0.07 Å (0.2 Å in a flexible network, if its bonds match), and the main spins and their couplings within 15%, in HSE06 or on a mesh if one was run. Spins and tensors are averaged over it, since the supercell and its k-point often have less symmetry than the defect. Where they split like nuclei by more than that, the group found is too low. A shell is the nuclei of one element that lie about as far from the defect's middle and whose principal values match within about 5% of the largest, by symmetry or by chance. Its values are their mean, and its place, neighbours and axis are those of one of them. Only the defect's own atoms, those with the most spin and the most strongly coupled are given, and none that lies nearly as close to the defect's image in the next cell. The values are for one frozen structure, whose spin can be gathered on fewer atoms than ESR finds. A real centre that hops or tunnels between like distortions shows their average, and one on another of the host's sites may differ.", "shells": [{"nucleus": "⁵⁷Fe", "count": 1, "role": "the defect's own and the one with the most spin in HSE06", "place_Å": "0.00 0.00 0.00", "neighbours": "4 C at 1.98 to 2.02 Å and 6 Si at 2.19 to 2.27 Å", "spin_on_each_atom": {"HSE06": 1.021, "DD-PBE0": 0.88, "r²SCAN": 0.849, "PBEsol": 0.671, "PBEsol on the mesh": 0.685}, "spin_in_its_sphere_in_HSE06": {"s": 0.005, "p": 0.018, "d": 0.988}, "isotropic_a_MHz": {"HSE06": -16.5, "DD-PBE0": -13.7, "r²SCAN": -10.6, "PBEsol": -10.4, "PBEsol on the mesh": -10.5}, "core's_part_of_a_in_HSE06_MHz": -31.8, "axial_b_MHz": {"HSE06": 13.3, "DD-PBE0": 13.5, "r²SCAN": 12.7, "PBEsol": 11.9, "PBEsol on the mesh": 12.7}, "principal_values_in_HSE06_MHz": [-35.6, -24.1, 10.2], "axis_of_b_in_HSE06": "0.07 0.94 0.34"}, {"nucleus": "²⁹Si", "count": 1, "place_Å": "0.02 3.59 1.25", "from_the_nearest_atom_with_the_most_spin_Å": 3.8, "neighbours": "4 C at 1.78 to 1.90 Å", "spin_on_each_atom": {"HSE06": -0.003, "DD-PBE0": 0.001, "r²SCAN": 0.003, "PBEsol": 0.005, "PBEsol on the mesh": 0.006}, "spin_in_its_sphere_in_HSE06": {"s": 0.003, "p": 0.002, "d": -0.001}, "isotropic_a_MHz": {"HSE06": -25.3, "DD-PBE0": -24.7, "r²SCAN": -25.2, "PBEsol": -23.2, "PBEsol on the mesh": -26.7}, "axial_b_MHz": {"HSE06": -1.58, "DD-PBE0": -1.76, "r²SCAN": -1.87, "PBEsol": -2.3, "PBEsol on the mesh": -2.4}, "principal_values_in_HSE06_MHz": [-28.5, -24.0, -23.5], "axis_of_b_in_HSE06": "0.02 0.95 0.32"}, {"nucleus": "²⁹Si", "count": 1, "place_Å": "-1.54 0.93 1.26", "from_the_nearest_atom_with_the_most_spin_Å": 2.19, "neighbours": "4 C at 1.88 to 2.03 Å and 1 Fe at 2.19 Å", "spin_on_each_atom": {"HSE06": -0.006, "DD-PBE0": 0.004, "r²SCAN": 0.007, "PBEsol": 0.015, "PBEsol on the mesh": 0.018}, "spin_in_its_sphere_in_HSE06": {"s": -0.001, "p": 0.003, "d": -0.003}, "isotropic_a_MHz": {"HSE06": 12.1, "DD-PBE0": 10.2, "r²SCAN": 7.8, "PBEsol": 7.14, "PBEsol on the mesh": 5.54}, "axial_b_MHz": {"HSE06": -4.29, "DD-PBE0": -4.13, "r²SCAN": -4.25, "PBEsol": -3.8, "PBEsol on the mesh": -4.88}, "principal_values_in_HSE06_MHz": [16.5, 16.2, 3.5], "axis_of_b_in_HSE06": "0.72 0.64 -0.27"}, {"nucleus": "²⁹Si", "count": 1, "place_Å": "0.02 -1.84 1.29", "from_the_nearest_atom_with_the_most_spin_Å": 2.25, "neighbours": "4 C at 1.87 to 1.95 Å and 1 Fe at 2.25 Å", "spin_on_each_atom": {"HSE06": -0.013, "DD-PBE0": -0.005, "r²SCAN": -0.006, "PBEsol": 0.004, "PBEsol on the mesh": 0.003}, "spin_in_its_sphere_in_HSE06": {"s": -0.001, "p": -0.006, "d": -0.001}, "isotropic_a_MHz": {"HSE06": 10.8, "DD-PBE0": 9.6, "r²SCAN": 10.4, "PBEsol": 7.37, "PBEsol on the mesh": 8.23}, "axial_b_MHz": {"HSE06": -1.15, "DD-PBE0": -0.99, "r²SCAN": -1.04, "PBEsol": -0.78, "PBEsol on the mesh": -0.67}, "principal_values_in_HSE06_MHz": [12.5, 11.4, 8.55], "axis_of_b_in_HSE06": "-0.44 -0.25 0.86"}, {"nucleus": "¹³C", "count": 1, "place_Å": "1.64 -0.97 0.63", "from_the_nearest_atom_with_the_most_spin_Å": 2.0, "neighbours": "4 Si at 1.79 to 1.98 Å and 1 Fe at 2.00 Å", "spin_on_each_atom": {"HSE06": 0.016, "DD-PBE0": 0.023, "r²SCAN": 0.027, "PBEsol": 0.035, "PBEsol on the mesh": 0.041}, "spin_in_its_sphere_in_HSE06": {"s": -0.001, "p": 0.011}, "isotropic_a_MHz": {"HSE06": -7.62, "DD-PBE0": -5.7, "r²SCAN": -2.5, "PBEsol": -2.89, "PBEsol on the mesh": -2.38}, "core's_part_of_a_in_HSE06_MHz": -2.65, "axial_b_MHz": {"HSE06": 2.22, "DD-PBE0": 2.64, "r²SCAN": 3.08, "PBEsol": 3.58, "PBEsol on the mesh": 3.59}, "principal_values_in_HSE06_MHz": [-11.9, -7.79, -3.17]}, {"nucleus": "¹³C", "count": 1, "place_Å": "-1.60 -0.99 0.61", "from_the_nearest_atom_with_the_most_spin_Å": 1.98, "neighbours": "4 Si at 1.80 to 2.03 Å and 1 Fe at 1.98 Å", "spin_on_each_atom": {"HSE06": 0.048, "DD-PBE0": 0.056, "r²SCAN": 0.059, "PBEsol": 0.07, "PBEsol on the mesh": 0.069}, "spin_in_its_sphere_in_HSE06": {"p": 0.026}, "isotropic_a_MHz": {"HSE06": -4.88, "DD-PBE0": -3.6, "r²SCAN": 2.62, "PBEsol": -1.46, "PBEsol on the mesh": -2.02}, "core's_part_of_a_in_HSE06_MHz": -6.02, "axial_b_MHz": {"HSE06": 4.28, "DD-PBE0": 4.88, "r²SCAN": 5.23, "PBEsol": 6.06, "PBEsol on the mesh": 5.93}, "principal_values_in_HSE06_MHz": [-11.5, -6.8, 3.67], "axis_of_b_in_HSE06": "-0.21 0.92 0.32"}, {"nucleus": "²⁹Si", "count": 1, "place_Å": "0.02 1.81 -1.28", "from_the_nearest_atom_with_the_most_spin_Å": 2.22, "neighbours": "4 C at 1.88 to 2.00 Å and 1 Fe at 2.22 Å", "spin_on_each_atom": {"HSE06": -0.006, "DD-PBE0": 0.003, "r²SCAN": 0.006, "PBEsol": 0.013, "PBEsol on the mesh": 0.014}, "spin_in_its_sphere_in_HSE06": {"s": -0.001, "p": 0.004, "d": -0.003}, "isotropic_a_MHz": {"HSE06": 7.13, "DD-PBE0": 6.47, "r²SCAN": 4.61, "PBEsol": 4.6, "PBEsol on the mesh": 3.84}, "axial_b_MHz": {"HSE06": -4.07, "DD-PBE0": -3.98, "r²SCAN": -4.07, "PBEsol": -3.75, "PBEsol on the mesh": -4.3}, "principal_values_in_HSE06_MHz": [11.4, 11.0, -1.01], "axis_of_b_in_HSE06": "-0.05 0.23 0.97"}, {"nucleus": "¹³C", "count": 1, "place_Å": "0.02 1.91 0.65", "from_the_nearest_atom_with_the_most_spin_Å": 2.02, "neighbours": "4 Si at 1.78 to 1.94 Å and 1 Fe at 2.02 Å", "spin_on_each_atom": {"HSE06": -0.01, "DD-PBE0": 0.0, "r²SCAN": 0.003, "PBEsol": 0.019, "PBEsol on the mesh": 0.012}, "spin_in_its_sphere_in_HSE06": {"s": -0.001, "p": -0.003}, "isotropic_a_MHz": {"HSE06": -8.75, "DD-PBE0": -7.49, "r²SCAN": -6.64, "PBEsol": -3.77, "PBEsol on the mesh": -4.36}, "core's_part_of_a_in_HSE06_MHz": 0.34, "axial_b_MHz": {"HSE06": 1.85, "DD-PBE0": 2.16, "r²SCAN": 2.45, "PBEsol": 3.31, "PBEsol on the mesh": 2.79}, "principal_values_in_HSE06_MHz": [-11.1, -10.1, -5.04], "axis_of_b_in_HSE06": "-0.30 0.93 0.22"}], "agreement_between_methods": {"about": "Each is against HSE06. The overlap is 1 − Σ|s − s′|/Σ(|s| + |s′|) over all atoms, and is 1 where their spins are the same. The counts and the mean are over the shells above that have a principal value of 5 MHz or more in HSE06, and the mean is of the changes' sizes, in the principal value whose axis lies nearest to that of HSE06's largest.", "DD-PBE0": {"overlap_of_the_atoms'_spins": 0.88, "shells_with_the_same_sign_of_a": "8 of 8", "same_strongest_shell": true, "mean_change_in_the_largest_principal_value_percent": 9}, "r²SCAN": {"overlap_of_the_atoms'_spins": 0.86, "shells_with_the_same_sign_of_a": "7 of 8", "same_strongest_shell": false, "mean_change_in_the_largest_principal_value_percent": 24}, "PBEsol": {"overlap_of_the_atoms'_spins": 0.7, "shells_with_the_same_sign_of_a": "8 of 8", "same_strongest_shell": true, "mean_change_in_the_largest_principal_value_percent": 24}}, "host_crystal": {"space_group": "P6_3mc", "primitive_cell_Å": ["3.0779 0.0000 0.0000", "-1.5390 2.6655 0.0000", "0.0000 0.0000 10.0772"], "supercell_matrix": [[0, 4, 0], [2, -1, -1], [-5, -2, 0]], "nearest_image_Å": 12.3}, "run_times": ["a rough start in PBEsol or PBEsol+U, an HSE06 relaxation, and the couplings in HSE06 and then in the three other methods, and in PBEsol on a mesh, in VASP (161 atoms): 3,029 s on 16 vCPUs (Intel Xeon)."]}